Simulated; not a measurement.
{"formula": "Na2BaCeCl8", "space_group": "P2/m", "property": "electric field gradients and quadrupole couplings", "method": {"name": "r²SCAN+rVV10", "program": "dft", "known_error": "In our tests on 74 crystals, 83 quadrupole couplings of various elements lay typically 10% from the measured ones, and within 25% four times in five, though small ones can be far off."}, "notes": ["The gradients are for atoms at rest. Vzz is the tensor's principal value of largest size. A coupling is the size of eQVzz/h, for the isotope's tabulated quadrupole moment Q (Stone, IAEA, INDC(NDS)-0833, 2021). A site's number counts its element's sites in the structure's order.", "Spin–orbit coupling is left out, which can move the gradients at and beside Ce. In our tests it moved some heavy elements' by next to nothing, and Bi's in Bi₂Se₃ by over half."], "caution": "Some of these results are doubtful; see the notes after them.", "values": {"sites": {"Na": {"Vzz_1e21_V_per_m2": 0.46, "asymmetry": 0.02, "isotope": "23Na", "quadrupole_coupling_size_MHz": 1.16, "highest_NQR_line_MHz": 0.579}, "Ba": {"Vzz_1e21_V_per_m2": -7.27, "asymmetry": 0.98, "isotope": "137Ba", "quadrupole_coupling_size_MHz": 41.5, "highest_NQR_line_MHz": 23.9}, "Ce": {"Vzz_1e21_V_per_m2": null}, "Cl1": {"Vzz_1e21_V_per_m2": -1.7, "asymmetry": 0.0, "Vzz_axis": "along a", "isotope": "35Cl", "quadrupole_coupling_size_MHz": 3.36, "highest_NQR_line_MHz": 1.68}, "Cl2": {"Vzz_1e21_V_per_m2": -6.69, "asymmetry": 0.99, "isotope": "35Cl", "quadrupole_coupling_size_MHz": 13.2, "highest_NQR_line_MHz": 7.62}, "Cl3": {"Vzz_1e21_V_per_m2": 6.02, "asymmetry": 0.36, "Vzz_axis": "towards a neighbouring Ce", "isotope": "35Cl", "quadrupole_coupling_size_MHz": 11.9, "highest_NQR_line_MHz": 6.07}}}, "structure": {"cell": {"a": 6.915, "b": 9.596, "c": 4.899, "beta": 94.64}, "sites": [["Na", "2i", 0, 0.2369, 0], ["Ba", "1g", 0.5, 0, 0.5], ["Ce", "1h", 0.5, 0.5, 0.5], ["Cl", "2m", 0.2365, 0, 0.9692], ["Cl", "2n", 0.2748, 0.5, 0.9866], ["Cl", "4o", 0.2542, 0.2803, 0.4873]], "relaxed_in": "r²SCAN+rVV10", "starting_structure": "a calculated one from the Alexandria database"}, "ground_state": {"method": "r²SCAN+rVV10", "program": "dft", "energy_above_hull_meV_per_atom": 65, "magnetic_order": "none"}, "notes_on_the_results": {"notes": ["In 10²¹ V/m², Vzz comes out as +9.35 (asymmetry 0.43) at Ce. That isn't given as a value, since the f shell may be partly filled, and this calculation can't be relied on for which of its orbitals are filled.", "By Löwdin's projections, Cl1's p orbital along the axis of Vzz holds 1.87 electrons, and the two across it 1.87 each on average; Cl2's p orbital along the axis of Vzz holds 1.90 electrons, and the two across it 1.77 each on average; Cl3's p orbital along the axis of Vzz holds 1.72 electrons, and the two across it 1.86 each on average. These counts move charge from anions to cations, so they compare only between sites with like neighbours, and to about 0.03 electron. In our tests an imbalance of under 0.2 electron followed the gradient poorly.", "Where the asymmetry is near 1, Vzz's sign and axis say little.", "The remaining notes are on the crystal's structure and ground state.", "The crystal's relaxation moved far from the starting structure.", "At its size, the gap in r²SCAN+rVV10 is typically 20 to 40% too narrow, by our tests, and can be under half the real one."]}, "run_times": {"this_property": ["r²SCAN+rVV10 single point with electric field gradients (12 atoms, 120 k-points): 27 s on 16 vCPUs (Intel Xeon).", "r²SCAN+rVV10 single point (12 atoms, 120 k-points): 20 s on 16 vCPUs (Intel Xeon).", "Together these used 13 vCPU-minutes."]}}